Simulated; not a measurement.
{"material": "A free film of monoclinic (P2₁/c) HfO2 with (011) faces, 8 layers of cations thick, at +1.5% biaxial strain, bare", "series": ["A free film of monoclinic (P2₁/c) HfO2 with (011) faces, 8 layers of cations thick, bare. What changes is the strain.", "A free film of a compound in the phase monoclinic (P2₁/c) with (011) faces, 8 layers of cations thick, at +1.5% biaxial strain, bare. What changes is the compound.", "A free film of HfO2 with faces that come from the fluorite cube's {110}, 8 layers of cations thick, at +1.5% biaxial strain, bare. What changes is the phase and its face."], "method": "Plane-wave PAW DFT in VASP 6.6.1, with static nuclei and a 600 eV cutoff, on a neutral periodic film of Hf16O32 with 14 Å of vacuum and a dipole correction. It was cut from the crystal's r²SCAN+rVV10 structure (indexed on a cell of 5.087, 5.183 and 5.249 Å at 90.0°, 99.3° and 90.0°), with a face of 5.163 × 7.487 Å at 83.4°. Energies are on a 3×1 k-mesh that is shifted off Γ. Levels are on a 2×2 one with Γ, which can miss a band's edge, and so are HSE06's energies, as differences from r²SCAN+rVV10's. One-shot HSE06 is HSE06's energy and levels on r²SCAN+rVV10's orbitals, without self-consistency. There is no vibrational energy, substrate or electrode. The learned potential PET-MAD, with an electrostatic term of ours, relaxed 417 arrangements of a face on 2 cuts of the crystal, with the inside held, and then 22 whole films. It also relaxed 4 starts made from the forms that like films take at another thickness or strain, in a smaller cell or in a like compound. With steps from PET-MAD, r²SCAN+rVV10 relaxed 1 structure. No larger cell was searched, and no other phase unless this film or a like one fell into it. Every atom was free, with no symmetry. The other functionals' values are single points on that structure and on its crystal's. By our own marks, a film keeps its phase if at most a twentieth of its middle layers' bonds break, as few are new, and as vectors they lie within 0.42 Å of the crystal's on average. A bond that moves by over 1.2 Å counts as broken.", "known_errors": ["r²SCAN+rVV10's bare surface energies, as means over Wulff shapes, against 17 measured on oxides, nearly all by calorimetry on powders: 28% off on average (our mark is 25%), and 7 are too large in size; the changes between them are 79% off (mark 50%), and 37 of 49 go the right way. This missed our marks. The measurements disagree too: monoclinic ZrO2 has 3.45 J/m² by its heat of solution (Radha et al., 2009), and 1.93 by that of adsorbing water (Drazin and Castro, 2015).", "r²SCAN+rVV10's shifts of the outer atoms, against 18 from diffraction on TiO2, Al2O3, MgO and ZnO: 64% off on average (our mark is 40%), and 12 are too large in size; 16 of 18 have the right sign. This missed our marks.", "The crystals' ionisation energies in HSE06, one-shot or self-consistent, against 9 from photoemission on oxides and GaN: 7% off on average (our mark is 10%), and 3 are too large in size; the changes between them are 71% off (mark 50%), and 24 of 27 go the right way. This missed our marks.", "A search with twice the effort, from another seed, found a lower form, by over 0.02 J/m², in 0 of 40 bare films that keep their phase. The largest gain was 0.00 J/m², or 0% of their mean surface energy.", "The records give the forms so found, but a film with no such start may have missed as much.", "In PBEsol, Quantum ESPRESSO's energies for each area differ from VASP's by 1.1% on average, in 82 of our bare films.", "On average over the 348 of our bare HfO2 films that had both, one-shot HSE06 differs from self-consistent HSE06 by 0.3% in the energy for each area, +0.05 eV (+0.6%) in the ionisation energy and +0.13 eV (+2.5%) in the gap.", "Another code, our DFT code, with its own PAW files, puts the polar, antipolar and tetragonal crystals' r²SCAN+rVV10 energies over the monoclinic's within 2.1 meV per cation of VASP's, and within 3.5%."], "thickness_at_the_crystal's_density_nm": 1.45, "r²SCAN+rVV10_phase": "Of the 78 bonds that its middle has as cut, it has broken 0, and it has made 0 new. As vectors they lie 0.08 Å from the crystal's. The coordination there is 6.7. So it keeps its phase.", "energies": {"about": "The film's energy over that of its crystal under the same strain, for the area of its two faces, so it's their mean.", "surface_energy_J_per_m2": {"r²SCAN+rVV10": 1.915, "r²SCAN": 1.687, "PBEsol": 1.573, "LDA": 1.758, "one-shot HSE06": 1.545, "HSE06": 1.54, "spread_as_percent_of_the_main_value": 20}, "the_compound's_usual_phase": "monoclinic (P2₁/c)", "the_film's_energy_over_that_phase's_crystal_meV_per_cation": {"r²SCAN+rVV10": 589.7, "r²SCAN": 514.3, "PBEsol": 484.6, "LDA": 557.3, "one-shot HSE06": 472.4, "HSE06": 470.8}, "its_own_crystal's_part_of_that_meV_per_cation": {"r²SCAN+rVV10": 15.8, "r²SCAN": 8.8, "PBEsol": 13.4, "LDA": 30.6, "one-shot HSE06": 9.6, "HSE06": 9.4}}, "r²SCAN+rVV10_stress": {"about": "The film's stress beyond its crystal's, as the mean of its two faces. It's positive where a face would shrink, and x is along the cell's first axis.", "surface_stress_N_per_m": {"xx": -2.64, "yy": 1.31, "xy": 0.39}, "the_crystal's_own_GPa": {"xx": 4.92, "yy": 4.93, "xy": -0.59}}, "levels_eV": {"the_top's_vacuum_over_the_bottom's": {"r²SCAN+rVV10": 0.0, "r²SCAN": 0.0, "PBEsol": 0.0, "LDA": 0.0, "HSE06": 0.0}, "about_the_edges": "Against the vacuum beside each face. The film's own edges are its last filled and first empty levels, wherever in the film they lie. The crystal's edges are those of the bulk, placed by the mean potential at the middle layers' cations, so they leave out surface states and confinement.", "the_film's_own_edges": {"r²SCAN+rVV10": {"top": {"ionisation_energy": 6.29, "electron_affinity": 1.88}, "bottom": {"ionisation_energy": 6.29, "electron_affinity": 1.88}, "gap": 4.41}, "one-shot HSE06": {"top": {"ionisation_energy": 7.03, "electron_affinity": 1.62}, "bottom": {"ionisation_energy": 7.03, "electron_affinity": 1.63}, "gap": 5.41}, "HSE06": {"top": {"ionisation_energy": 6.96, "electron_affinity": 1.69}, "bottom": {"ionisation_energy": 6.96, "electron_affinity": 1.69}, "gap": 5.27}}, "the_crystal's_edges": {"r²SCAN+rVV10": {"top": {"ionisation_energy": 6.25, "electron_affinity": 1.74}, "bottom": {"ionisation_energy": 6.25, "electron_affinity": 1.75}, "gap": 4.5}, "one-shot HSE06": {"top": {"ionisation_energy": 6.98, "electron_affinity": 1.28}, "bottom": {"ionisation_energy": 6.98, "electron_affinity": 1.28}, "gap": 5.7}, "HSE06": {"top": {"ionisation_energy": 6.91, "electron_affinity": 1.3}, "bottom": {"ionisation_energy": 6.91, "electron_affinity": 1.31}, "gap": 5.6}}}, "r²SCAN+rVV10_structure": {"about": "Coordinations are Hoppe's effective ones, with their weighted bond lengths. An anion's charge is Bader's, with its hydrogens'. A face's anions are those down to 1.2 Å under its outer layer of cations.", "space_group_within_0.05_A": "P-1", "its_cut_leaves_two_like_faces": true, "the_crystal": {"coordination": 6.7, "bond_A": 2.132, "bader_charge_e": 2.66, "anions": ["4 O on 3 cations at 2.08 Å, -1.30 e", "4 O on 4 cations at 2.20 Å, -1.36 e"]}, "layers_of_cations_from_the_top": {"coordination": [5.2, 6.4, 6.7, 6.7, 6.7, 6.7, 6.4, 5.2], "bond_A": [2.062, 2.123, 2.126, 2.133, 2.133, 2.126, 2.123, 2.062], "bader_charge_e": [2.59, 2.64, 2.66, 2.66, 2.66, 2.66, 2.64, 2.59]}, "spacings_between_them_A": [1.197, 2.289, 1.431, 2.179, 1.431, 2.289, 1.197], "their_changes_from_the_crystal's_percent": [-19.7, 7.3, -4.0, 2.2, -4.0, 7.3, -19.7], "each_face's_anions_and_any_foreign_ones_inside": {"top": ["1 O on 2 cations at 1.97 Å, -1.22 e", "4 O on 3 cations at 2.12 Å, -1.32 e"], "bottom": ["1 O on 2 cations at 1.97 Å, -1.22 e", "4 O on 3 cations at 2.12 Å, -1.32 e"]}, "cell_A": [[5.163, 0.0, 0.0], [0.861, 7.437, 0.0], [0.0, 0.0, 27.3]], "fractional_positions": {"O": "0.2250 0.4602 0.7438; 0.7910 0.0781 0.7348; 0.7090 0.6055 0.7297; 0.3414 0.1208 0.7046; 0.2129 0.8049 0.6999; 0.8729 0.3259 0.6674; 0.7632 0.8485 0.6601; 0.3920 0.4403 0.6556; 0.2897 0.9750 0.6104; 0.9127 0.5855 0.6040; 0.8141 0.1069 0.5975; 0.4508 0.6280 0.5697; 0.3235 0.3061 0.5630; 0.9571 0.8312 0.5346; 0.8614 0.3520 0.5293; 0.4790 0.9576 0.5227; 0.3820 0.4854 0.4773; 0.9997 0.0910 0.4707; 0.9039 0.6118 0.4654; 0.5375 0.1368 0.4370; 0.4103 0.8149 0.4303; 0.0469 0.3360 0.4025; 0.9483 0.8575 0.3960; 0.5713 0.4679 0.3896; 0.4690 0.0026 0.3444; 0.0978 0.5945 0.3399; 0.9881 0.1171 0.3326; 0.6481 0.6381 0.3001; 0.5196 0.3221 0.2954; 0.1520 0.8375 0.2704; 0.0701 0.3649 0.2651; 0.6360 0.9827 0.2562", "Hf": "0.5641 0.8739 0.7210; 0.5523 0.3378 0.7191; 0.0457 0.5726 0.6849; 0.0318 0.0520 0.6674; 0.6483 0.3840 0.5985; 0.6440 0.8402 0.5862; 0.1286 0.0943 0.5451; 0.1279 0.5529 0.5347; 0.7332 0.8900 0.4653; 0.7324 0.3486 0.4549; 0.2171 0.6028 0.4139; 0.2127 0.0590 0.4015; 0.8292 0.3910 0.3326; 0.8154 0.8704 0.3151; 0.3087 0.1052 0.2809; 0.2969 0.5690 0.2791"}}, "run_times": ["a crystal's r²SCAN+rVV10 relaxation in VASP, with steps from PET-MAD, 2 runs (12 atoms): 408 to 473 s each on 16 vCPUs (AMD EPYC, Intel Xeon).", "a search of the faces with the learned potential PET-MAD, 3 runs (48 atoms): 137 to 201 s each on 16 vCPUs (AMD EPYC, Intel Xeon).", "a film's r²SCAN+rVV10 relaxation in VASP, with steps from PET-MAD (48 atoms): 444 s on 16 vCPUs (AMD EPYC).", "relaxations with the learned potential PET-MAD, 3 runs (48 atoms): 18 to 43 s each on 8 vCPUs (AMD EPYC, Intel Xeon).", "a film's single points in VASP, in r²SCAN+rVV10, r²SCAN, PBEsol and the LDA, with Bader's charges by critic2 (48 atoms): 1,110 s on 16 vCPUs (AMD EPYC).", "a film's one-shot HSE06 single point in VASP, after one in r²SCAN+rVV10 (48 atoms): 864 s on 16 vCPUs (AMD EPYC).", "a film's HSE06 single point in VASP, after one in r²SCAN+rVV10 (48 atoms): 5,659 s on 32 vCPUs (AMD EPYC).", "a crystal's single points in VASP, in r²SCAN+rVV10, r²SCAN, PBEsol and the LDA, with Bader's charges by critic2, 2 runs (12 atoms): 224 to 333 s each on 8 vCPUs (AMD EPYC).", "a crystal's one-shot HSE06 single point in VASP, after one in r²SCAN+rVV10, 3 runs (12 atoms): 135 to 283 s each on 8 vCPUs (AMD EPYC).", "a crystal's HSE06 single point in VASP, after one in r²SCAN+rVV10, 3 runs (12 atoms): 583 to 915 s each on 32 vCPUs (AMD EPYC).", "a crystal's single points in VASP, in r²SCAN+rVV10, r²SCAN, PBEsol and the LDA, with Bader's charges by critic2 (12 atoms): 176 s on 16 vCPUs (AMD EPYC)."]}